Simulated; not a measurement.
{"formula": "MgHfCu2", "space_group": "P4/mmm", "property": "optical response and colour of a metal", "method": {"name": "r²SCAN", "program": "dft", "known_error": "In our tests on 21 metals, its reflectance near 633 nm missed the measured one by 4 percentage points in the median, but by 19 to 28 in copper, TiN and AuAl₂, and in an earlier test by 38 in VN."}, "notes": ["The spectrum is that of independent particles, without local fields or spin–orbit coupling. The free electrons' damping isn't calculated, but taken as 0.1 eV. The transitions between bands are smeared by 0.1 eV, and their lifetimes, which would smooth peaks and dips, are left out.", "A reflectance is a flat surface's at normal incidence, and the colour is that of its mirror reflection in daylight. They and ε are means over polarisations. The film is free-standing and has that mean ε, and the sunlight is AM1.5G. The sphere is far smaller than the wavelength, and a value for a range is a mean over photon energy. The dip is the lowest clear local minimum from 390 to 750 nm, and its place is only rough.", "r²SCAN puts the filled d bands of Cu too high, so any transitions from them begin too low, in a true metal by some tenths of an eV. These are the figures of the magnetic order that is given, and can change much with that order. The plasma energy and colour can be far off if the moments are false.", "The lowest plasmon is taken as the first energy at which ε₁ rises through zero with an ε₂ under 2, or under 5 if that zero is sharp. The strongest peak of energy loss can lie far higher. Over 8 eV ε₁ often grazes zero, so the plasmon can be many eV wide, and another zero could have counted. Its energy hasn't been tested against measurement."], "caution": "The crystal's structure or ground state is in some doubt; see the notes after the results.", "values": {"unscreened_plasma_energy_of_free_electrons_eV": 5.43, "polarisation_of_plasmon_and_onset": "none, as they are those of the mean ε", "lowest_plasmon_eV": 12.41, "interband_onset_eV": null, "reflectance_percent": {"450 nm": 45, "550 nm": 49, "633 nm": 62, "650 nm": 64}, "permittivity_at_633_nm": {"ε1": -8.1, "ε2": 13}, "dip_in_reflectance": {"wavelength_nm": 400, "reflectance_percent": 35}, "interband_ε2": {"0.5 eV": 33, "0.75 eV": 26, "1 eV": 23, "1.25 eV": 23, "1.5 eV": 27, "2 eV": 12, "3 eV": 8.1, "5 eV": 8.2}, "plasmonic_quality_−ε1/ε2_at_633_nm": 0.63, "colour_CIELAB": {"L*": 77, "a*": 6, "b*": 7, "C*": 10}, "sunlight_absorbed_by_an_opaque_piece_percent": 40, "daylight_through_a_10_nm_film_percent": 37, "width_of_hyperbolic_range_eV": 0.0, "absorption_of_a_small_sphere_in_water_um2_per_um3": {"400 to 700 nm": 24, "700 to 1350 nm": 5.5}, "mean_interband_ε2_from_800_to_2500_nm": 25}, "structure": {"cell": {"a": 3.174, "c": 6.444}, "sites": [["Mg", "1a", 0, 0, 0], ["Hf", "1b", 0, 0, 0.5], ["Cu", "2h", 0.5, 0.5, 0.2568]], "relaxed_in": "r²SCAN", "starting_structure": "a calculated one from the Open Quantum Materials Database"}, "ground_state": {"method": "r²SCAN", "program": "dft", "energy_above_hull_meV_per_atom": 65, "magnetic_order": "ferromagnetic", "kind_of_order_is_decided_in_this_method": false}, "notes_on_the_results": {"notes": ["The free electrons' plasma energy is 5.43 eV (5.4 across c and 5.5 along c). The mean ε₁ first rises through zero at 2.93 eV, but with an ε₂ of 8.4 that is too damped to count as a plasmon. The lowest zero that is sharp, or has little loss, is the plasmon at 12.41 eV.", "Up to 8 eV, the mean ε₂ of the transitions between bands has local peaks of 29 at 1.4 eV and 12 at 4.4 eV. It is already over 1 at 0.3 eV, the lowest energy that is looked at, so no onset is given. A clear window, in which it stays under 1 just above the plasmon, is looked for only where the plasmon lies under 5 eV.", "Between 0.5 and 5 eV, a small sphere of it in water absorbs with its most prominent peak at 2.83 eV, where its cross-section for each volume is 33 μm² per μm³ and ε is −0.97 + 5.6i. By 5 eV that cross-section has risen further, to 66. The sphere's plasmon needs ε₁ near −3.5 and a small ε₂.", "From 2.30 eV to 2.58 eV, ε₁ is negative for one polarisation and positive for another, and that is the widest of several such stretches. But to count as hyperbolic it has to be larger in size than ε₂ in both, and no such range is 0.05 eV wide. Within that stretch it comes nearest at 2.44 eV, where ε is 1.4 + 12i across c and −5.1 + 8.5i along c.", "The remaining notes are on the crystal's structure and ground state.", "Another structure of this formula, one built by analogy with a form of HfCu₂Zn, in space group Fm-3m, lies 57 meV per atom below the crystal.", "The magnetic order is undecided, since a rougher run with opposed spins, which are slight within the atomic spheres, ended near or below parallel spins and wasn't followed up. DFT often gives a metal weak moments that the real one lacks, so this one's may not be real."]}, "run_times": {"this_property": ["r²SCAN single point with independent-particle optics (4 atoms, 3,150 k-points, 1,575-point k-mesh for the optics, 64 bands, k·p interpolation between the k-points, spin-polarised): 2.8 min on 4 vCPUs (Intel Xeon)."]}}